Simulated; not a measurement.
{"formula": "MgPSe2S", "space_group": "C2/m", "property": "band gap under pressure", "method": {"name": "r²SCAN+rVV10, from cells of slightly less and more volume with the shape and atoms relaxed, at 0 K", "program": "dft", "known_error": "In our tests of r²SCAN on nine mostly stiff crystals without moments, the gap's dE/d ln V was on average 1.0 eV from the measured one and its dE/dP 7 meV per GPa, though a soft crystal's error per GPa can be many times that."}, "notes": ["Its molecules, chains or layers are only weakly bound to one another, so the modulus, and any slope per GPa, is rough.", "The remaining notes are on the crystal's structure and ground state.", "The gap in r²SCAN+rVV10 is typically 20 to 30% too narrow, by our tests."], "structure": {"cell": {"a": 6.226, "b": 10.993, "c": 6.979, "beta": 105.9}, "sites": [["Mg", "4g", 0, 0.1645, 0], ["P", "4i", 0.4583, 0, 0.8356], ["Se", "8j", 0.2405, 0.3353, 0.259], ["S", "4i", 0.2449, 0, 0.2342]], "relaxed_in": "r²SCAN+rVV10", "starting_structure": "a calculated one, made by putting other elements into a structure from the Materials Project or the Crystallography Open Database and relaxing it with the learned potential PET-OMat"}, "values": {"gap_slope_with_pressure_meV_per_GPa": -52.6, "gap_slope_with_log_volume_eV": 1.26, "least_direct_gap_slope_with_log_volume_eV": 1.22, "hydrostatic_bulk_modulus_GPa": 24.0}, "ground_state": {"method": "r²SCAN+rVV10", "program": "dft", "energy_above_hull_meV_per_atom": 3, "band_gap_eV": 2.53, "magnetic_order": "none"}, "notes_on_the_results": {"notes": ["With 2% less and more volume (steps of 0.02 in ln V), and the shape and atoms relaxed, the pressure changes by +0.53 and −0.43 GPa, which is a bulk modulus of 24.0 GPa. Each 1% of volume changes a by 0.16%, b by 0.14% and c by 0.65%, and the angles too.", "The r²SCAN+rVV10 gap changes by −28 meV when squeezed and by +23 meV when stretched, so dE/d ln V is 1.26 eV and dE/dP is −52.6 meV per GPa.", "The least direct gap changes by −27 meV when squeezed and by +22 meV when stretched, so its dE/d ln V is 1.22 eV and its dE/dP is −50.7 meV per GPa."]}, "run_times": {"this_property": ["r²SCAN+rVV10 relaxation in a fixed cell, 9 runs (10 atoms, 180 k-points): from 8 s (1 step) to 26 s (6 steps) on 16 vCPUs (AMD EPYC), summing to 2.6 min.", "r²SCAN+rVV10 single point with band energies, 3 runs (10 atoms, 45 k-points, bands at 63 k-points): 6 to 10 s each on 16 vCPUs (AMD EPYC), summing to 23 s.", "Together these used 47 vCPU-minutes."]}}